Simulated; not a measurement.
{"material": "amorphous SiO₂/largely crystalline HfO₂ with an oxide layer of 75% Na and 25% In", "family": "dipole layers between amorphous silica and largely crystalline hafnia", "design": {"dopant": "In", "codopant": "Na", "share": 75}, "added_cations_1e14_per_cm2": {"In": 1.81, "Na": 5.44}, "method": "Learned potentials made this structure. NEP89 quenched the two films, and PET-MAD relaxed them, and then, with every mass set to 25 u, melted the middle of the stack at 5000 K, held it at 3200 K for 4.5 ps, cooled it to 1400 K in 9 ps and then to 100 K, and relaxed it. r²SCAN at 500 eV (PAW, Γ point, dipole correction) then relaxed it for up to 12 steps, towards 0.12 eV/Å. Atoms tagged 0 stayed where the potentials put them, and those tagged 2 moved as one body. The undoped stacks' and crystalline oxides' values were calculated beforehand in the DFT code, with the same PAW files. A threshold shift is the vacuum step of a blank, which is the same stack with a layer of HfO₂, less this stack's.", "check_against_measurements": "This method missed its check: for six elements, differences between mean shifts were 0.32 V off, where 0.25 was allowed and predicting no change gives 0.44. That supports a large change's direction, and not its size. The other quantities are unchecked. No measured shift was compared for In. No measured shift was compared for Na.", "limits": "There is no silicon channel, gate metal or fixed charge, and the layer was put at the interface by hand. The potentials have no explicit long-range electrostatics. PET-MAD's energies favour large dipoles more than r²SCAN's do, so it probably exaggerates differences between layers. The slab's free faces can set its gap. The melt's height is fixed by an assumed volume for each oxide, which the added thickness mostly repeats.", "note": "This is one small glass. Its step scatters from glass to glass by 0.6 to 1.2 V, depending on the layer, so only the mean of many is a prediction. A state's shares are as the DFT code divides it among the atoms, and another division would give other shares.", "zero_of_the_shifts": "The blank only adds HfO₂ to HfO₂, which should shift nothing, yet its vacuum step lies 0.26 ± 0.05 V from that of the stack with no layer, for an unknown cause. So the zero of these shifts is unsure by about that much, and those from the blank were mostly more negative than the measured ones.", "threshold_shift_of_all_cells_V": {"mean": -1.382, "standard_error": 0.087, "cells": 126, "mean_from_the_stack_with_no_layer": -1.115}, "r2SCAN": {"vacuum_step_hafnia_less_silica_eV": -1.45, "slab_gap_eV": 2.948, "highest_filled_state_shares": {"Si": 0.05, "O": 0.94, "Hf": 0.0, "Na": 0.01, "In": 0.0}, "lowest_empty_state_shares": {"Si": 0.07, "O": 0.54, "Hf": 0.02, "Na": 0.05, "In": 0.33}, "threshold_shift_V": 0.829, "largest_force_left_eV_per_angstrom": 0.076, "dopants": {"In": {"effective_coordination_number": 4.26, "oxygen_bond_angstrom": 2.077, "share_of_its_oxygens_on_Si": 0.78, "share_of_its_oxygens_on_Hf": 0.33}, "Na": {"effective_coordination_number": 3.81, "oxygen_bond_angstrom": 2.342, "share_of_its_oxygens_on_Si": 0.68, "share_of_its_oxygens_on_Hf": 0.58}}, "Si_O_Si_bridges": 40, "oxygens_on_one_Si": 16, "O_O_bonds": 0}, "structure_from_the_learned_potentials": {"cell_angstrom": [10.5, 10.5, 29.0], "elements": "Si O O Si Si O O O O Si O O O Si O Si O Si O O O O Si O Si Si Si Si O O Si O O O Si Si Si Si O O O O Si O O O Si O O O O O O O O Si O O O O O O O O O Si O Si O Si O Si O O O Hf O O Hf O Hf Hf Hf O O Hf Hf O Hf O O O Hf O Hf O O O O O Hf Hf O O Hf O Hf O O O O O O Hf Hf O O Hf O O O O O Hf O Hf O O O Hf O Hf O O O Hf Hf O O Hf O O O O Na O Na O O Na In Na In O Na Na O O", "tags": "01111010111010101101110001110011001101001000010100111111110111100010000121221121212121122221121111212221221111211112212212112222221221121211212111111111111111", "positions_angstrom": [[6.169, 8.598, 8.776], [1.157, 10.062, 11.233], [9.765, 3.112, 10.062], [10.471, 9.912, 10.19], [7.48, 3.412, 13.172], [3.147, 6.063, 7.017], [0.091, 5.435, 10.958], [7.966, 6.501, 6.273], [5.55, 7.976, 10.135], [7.414, 9.641, 15.805], [7.238, 7.701, 12.246], [3.481, 0.656, 8.436], [6.416, 4.606, 13.483], [1.668, 5.991, 7.707], [5.007, 6.407, 12.178], [1.436, 3.488, 6.408], [2.634, 9.514, 13.208], [4.103, 10.213, 13.171], [7.749, 8.847, 8.967], [8.807, 4.743, 16.146], [5.374, 1.243, 10.407], [1.588, 7.539, 11.658], [9.06, 3.06, 6.753], [9.16, 4.525, 7.398], [2.323, 1.757, 8.624], [10.052, 3.951, 11.472], [4.934, 4.942, 12.86], [1.59, 6.135, 10.814], [2.502, 4.258, 5.394], [5.231, 5.897, 5.617], [9.167, 8.2, 9.242], [6.716, 2.134, 12.488], [0.892, 1.212, 9.146], [1.892, 6.64, 9.186], [5.721, 7.812, 11.758], [7.714, 3.529, 16.088], [6.396, 6.218, 6.76], [1.359, 8.923, 12.413], [6.425, 4.864, 7.698], [9.197, 1.808, 7.787], [8.029, 2.857, 14.627], [5.918, 7.503, 7.616], [6.14, 3.351, 7.121], [2.119, 2.193, 7.072], [5.834, 2.175, 8.19], [2.914, 2.833, 9.596], [3.899, 4.96, 6.044], [5.025, 9.151, 12.366], [10.445, 3.09, 5.813], [4.702, 3.563, 6.372], [0.086, 8.879, 13.42], [4.1, 1.237, 12.561], [8.556, 4.078, 12.186], [0.46, 3.264, 12.556], [2.738, 5.219, 11.33], [5.264, 2.073, 11.773], [4.759, 3.648, 11.803], [9.291, 0.543, 10.225], [7.493, 2.953, 6.238], [4.24, 5.768, 16.815], [9.518, 8.598, 10.833], [10.43, 9.142, 8.74], [4.543, 10.429, 14.688], [9.209, 6.753, 8.604], [0.376, 6.528, 6.786], [5.028, 0.92, 8.855], [3.948, 4.86, 14.149], [9.854, 1.72, 9.269], [5.696, 10.062, 8.355], [9.309, 6.097, 7.156], [1.32, 4.409, 7.767], [3.282, 5.601, 15.462], [7.391, 10.091, 21.788], [8.964, 0.837, 19.533], [2.137, 2.355, 23.554], [5.641, 3.727, 22.078], [8.011, 2.881, 17.609], [0.431, 8.524, 17.934], [3.893, 6.31, 23.181], [2.124, 8.677, 19.927], [2.141, 3.725, 22.08], [5.678, 9.776, 18.203], [9.14, 8.977, 22.081], [3.99, 0.572, 17.906], [5.644, 5.165, 23.604], [7.459, 2.108, 19.471], [0.407, 7.26, 19.474], [7.389, 7.565, 21.597], [0.393, 6.312, 23.181], [0.388, 7.564, 21.596], [9.141, 7.606, 23.554], [5.505, 8.706, 19.988], [2.072, 9.963, 18.105], [5.642, 10.415, 23.604], [1.959, 4.527, 18.078], [3.942, 8.542, 17.889], [5.358, 6.14, 19.461], [9.108, 3.442, 19.94], [2.138, 7.605, 23.556], [2.168, 9.82, 16.19], [2.14, 8.976, 22.082], [7.392, 6.312, 23.18], [3.886, 7.564, 21.598], [3.771, 3.361, 17.942], [0.391, 1.062, 23.178], [0.391, 10.09, 21.79], [0.363, 1.946, 19.463], [2.832, 7.096, 15.071], [2.159, 0.946, 19.635], [9.126, 6.167, 19.724], [0.387, 2.314, 21.594], [0.335, 5.842, 17.911], [0.355, 3.296, 17.957], [9.226, 4.694, 18.227], [7.264, 7.03, 19.589], [9.141, 10.415, 23.604], [3.884, 2.314, 21.595], [5.441, 4.643, 17.982], [0.392, 4.841, 21.791], [2.142, 10.414, 23.605], [2.088, 3.434, 19.912], [5.638, 2.357, 23.55], [2.315, 6.115, 19.345], [3.814, 7.426, 19.548], [2.144, 5.164, 23.606], [3.891, 1.063, 23.179], [9.138, 2.357, 23.55], [3.891, 4.84, 21.791], [5.638, 7.606, 23.552], [9.141, 3.728, 22.078], [7.311, 5.565, 18.092], [7.392, 1.063, 23.177], [3.89, 10.09, 21.791], [0.317, 0.536, 17.951], [2.087, 4.636, 15.998], [5.64, 8.978, 22.08], [3.917, 1.984, 19.43], [7.386, 2.316, 21.594], [5.713, 3.439, 19.753], [9.215, 9.699, 18.168], [9.142, 5.165, 23.604], [9.387, 8.719, 19.961], [7.392, 4.842, 21.788], [6.035, 8.756, 16.175], [0.567, 8.304, 15.589], [7.559, 10.041, 14.259], [2.434, 3.02, 11.738], [6.134, 3.829, 16.251], [5.86, 0.886, 19.492], [4.054, 4.706, 9.673], [3.858, 8.749, 15.683], [7.46, 6.722, 16.052], [8.631, 8.984, 12.871], [7.303, 0.227, 17.081], [0.227, 3.896, 14.688], [4.078, 1.847, 15.888], [7.401, 8.541, 18.404], [8.795, 8.848, 16.228]]}, "structure_after_r2SCAN": {"cell_angstrom": [10.5, 10.5, 29.0], "elements": "Si O O Si Si O O O O Si O O O Si O Si O Si O O O O Si O Si Si Si Si O O Si O O O Si Si Si Si O O O O Si O O O Si O O O O O O O O Si O O O O O O O O O Si O Si O Si O Si O O O Hf O O Hf O Hf Hf Hf O O Hf Hf O Hf O O O Hf O Hf O O O O O Hf Hf O O Hf O Hf O O O O O O Hf Hf O O Hf O O O O O Hf O Hf O O O Hf O Hf O O O Hf Hf O O Hf O O O O Na O Na O O Na In Na In O Na Na O O", "tags": "01111010111010101101110001110011001101001000010100111111110111100010000121221121212121122221121111212221221111211112212212112222221221121211212111111111111111", "positions_angstrom": [[6.169, 8.598, 8.776], [1.33, 10.0, 11.049], [9.784, 3.126, 10.026], [10.58, 9.928, 10.068], [7.727, 3.267, 13.101], [3.147, 6.063, 7.017], [0.29, 5.359, 10.987], [7.966, 6.501, 6.273], [5.584, 7.911, 10.127], [7.627, 9.308, 15.69], [7.443, 7.649, 12.08], [3.481, 0.656, 8.436], [6.656, 4.434, 13.491], [1.668, 5.991, 7.707], [5.25, 6.324, 12.27], [1.436, 3.488, 6.408], [2.81, 9.536, 13.064], [4.312, 10.126, 13.178], [7.749, 8.847, 8.967], [9.03, 4.307, 16.051], [5.379, 1.16, 10.406], [1.738, 7.495, 11.669], [9.06, 3.06, 6.753], [9.16, 4.525, 7.398], [2.323, 1.757, 8.624], [10.243, 3.876, 11.438], [5.198, 4.814, 12.841], [1.751, 6.111, 10.799], [2.502, 4.258, 5.394], [5.231, 5.897, 5.617], [9.192, 8.229, 9.185], [6.999, 2.061, 12.27], [0.892, 1.212, 9.146], [1.892, 6.64, 9.186], [5.89, 7.732, 11.727], [7.937, 3.092, 15.977], [6.396, 6.218, 6.76], [1.522, 8.94, 12.295], [6.425, 4.864, 7.698], [9.197, 1.808, 7.787], [8.241, 2.518, 14.476], [5.918, 7.503, 7.616], [6.14, 3.351, 7.121], [2.119, 2.193, 7.072], [5.834, 2.175, 8.19], [2.929, 2.836, 9.583], [3.899, 4.96, 6.044], [5.233, 9.068, 12.375], [10.445, 3.09, 5.813], [4.702, 3.563, 6.372], [0.258, 8.942, 13.31], [4.425, 1.205, 12.716], [8.81, 4.064, 12.245], [0.659, 3.061, 12.424], [2.961, 5.239, 11.248], [5.472, 2.004, 11.754], [4.995, 3.583, 11.727], [9.358, 0.523, 10.233], [7.493, 2.953, 6.238], [4.41, 5.292, 16.791], [9.661, 8.59, 10.742], [10.412, 9.188, 8.607], [4.713, 10.173, 14.716], [9.209, 6.753, 8.604], [0.376, 6.528, 6.786], [5.028, 0.92, 8.855], [4.185, 4.574, 14.082], [9.854, 1.72, 9.269], [5.696, 10.062, 8.355], [9.309, 6.097, 7.156], [1.32, 4.409, 7.767], [3.474, 5.216, 15.411], [7.632, 9.51, 21.641], [9.194, 0.277, 19.41], [2.378, 1.774, 23.406], [5.882, 3.145, 21.931], [8.277, 2.367, 17.446], [0.638, 7.988, 17.784], [4.134, 5.729, 23.034], [2.364, 8.123, 19.78], [2.382, 3.144, 21.933], [5.907, 9.25, 18.09], [9.381, 8.396, 21.934], [4.237, 0.047, 17.784], [5.885, 4.584, 23.457], [7.694, 1.539, 19.304], [0.647, 6.716, 19.323], [7.63, 6.984, 21.45], [0.634, 5.731, 23.034], [0.629, 6.983, 21.449], [9.382, 7.025, 23.407], [5.772, 8.148, 19.838], [2.292, 9.437, 17.976], [5.884, 9.834, 23.456], [2.206, 4.002, 17.946], [4.191, 8.025, 17.741], [5.604, 5.602, 19.375], [9.345, 2.87, 19.794], [2.379, 7.024, 23.409], [2.363, 9.359, 16.072], [2.381, 8.395, 21.935], [7.634, 5.73, 23.033], [4.127, 6.983, 21.45], [4.012, 2.834, 17.814], [0.632, 0.481, 23.031], [0.632, 9.508, 21.643], [0.593, 1.412, 19.315], [3.024, 6.714, 15.046], [2.39, 0.407, 19.496], [9.378, 5.609, 19.602], [0.628, 1.732, 21.447], [0.581, 5.304, 17.793], [0.609, 2.763, 17.811], [9.473, 4.159, 18.112], [7.527, 6.501, 19.443], [9.382, 9.834, 23.457], [4.125, 1.732, 21.448], [5.662, 4.142, 17.898], [0.634, 4.26, 21.644], [2.383, 9.833, 23.458], [2.326, 2.885, 19.772], [5.879, 1.775, 23.402], [2.558, 5.574, 19.221], [4.056, 6.881, 19.386], [2.385, 4.582, 23.459], [4.132, 0.481, 23.032], [9.379, 1.775, 23.403], [4.132, 4.259, 21.644], [5.88, 7.025, 23.405], [9.382, 3.146, 21.931], [7.541, 5.021, 17.991], [7.633, 0.482, 23.03], [4.131, 9.508, 21.644], [0.535, 0.006, 17.826], [2.308, 4.182, 15.867], [5.881, 8.396, 21.933], [4.152, 1.438, 19.292], [7.627, 1.735, 21.447], [5.959, 2.884, 19.606], [9.438, 9.171, 18.034], [9.383, 4.584, 23.457], [9.563, 8.138, 19.81], [7.633, 4.261, 21.641], [6.262, 8.389, 15.997], [0.771, 7.966, 15.359], [7.738, 9.912, 14.213], [2.674, 3.073, 11.748], [6.345, 3.319, 16.158], [6.086, 0.335, 19.402], [4.219, 4.623, 9.606], [4.089, 8.386, 15.541], [7.786, 6.374, 15.995], [8.803, 8.945, 12.76], [7.539, -0.227, 17.066], [0.413, 3.431, 14.615], [4.502, 1.599, 15.816], [7.634, 7.942, 18.165], [9.01, 8.479, 16.022]]}, "run_times": ["melt and quench of 2 cells with the learned potential PET-MAD, 64 runs (158 atoms): 2,750 to 7,012 s each on 4 vCPUs (AMD EPYC, Intel Xeon).", "r²SCAN relaxation, 126 runs (158 atoms): 117 to 786 s each on 16 vCPUs (AMD EPYC, Intel Xeon).", "HSE06 single point, 4 runs (158 atoms): 365 to 646 s each on 16 vCPUs (AMD EPYC)."]}